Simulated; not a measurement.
{"material": "amorphous Si₄₃N₂₇H₂₁C₉ at 2.401 g/cm³", "family": "covalent amorphous films", "design": {"base": "Si", "second": "C", "second_percent": 9, "third": "H", "third_percent": 21, "fourth": "N", "fourth_percent": 27, "packing": 93}, "nominal_atomic_percent": {"C": 9.0, "H": 21.0, "N": 27.0, "Si": 43.0}, "method": "One cell of this glass, which learned potentials quenched from the melt and DFT then relaxed. One cell's values scatter about the glass's. Springs hindered gas molecules from forming while it was hot, and where there is Si they also hinder any O from bonding to C or H. The density is an input. So fast a quench leaves far more dangling bonds than a real film has, and the composition may really crystallise or unmix. VASP then calculated the cells in r²SCAN+rVV10 at one k-point, without spin. A learned potential proposes how the ions follow a strain or a field, and directions in which it slides are pinned. That can leave one cell's modulus a fifth too high. The moduli are Voigt's averages, an upper bound. Neighbours are counted within 0.4 Å of the sum of their covalent radii but not across four-membered rings, and their means are over the atoms other than hydrogen. The mean bond length averages each kind of bond's median, and leaves out bonds to hydrogen. The formation energy is from the elements' crystals and molecules, with no correction. The electrons' responses are plain r²SCAN's. The spectrum is of independent electrons on a finer mesh, with the empty bands raised by HSE06's shift. The index is at 633 nm, from ε∞ in a finite field, with that spectrum's dispersion.", "check_against_measurements": {"summary": "Against measurements on deposited films, at their measured densities, this method's mean error, and its root-mean-square error in a change, were: Young's modulus 15% high and 31% (9 cases, and 4 with no value); index 31% high and 76% (10 cases, and 7 with no value); dielectric constant κ 4% low and 23% (13 cases, and 1 with no value). Over amorphous materials of all sorts, they were 1% high and 2% for 50 bond lengths, and 1% high and 13% for 53 coordination numbers. The index did no better than predicting no change. No formation energy or thermal conductivity was compared.", "properties": {"Young's modulus": {"bar": "missed, with an error in a change of 31%, against a bar of 22% and 143% for predicting no change", "least_change_taken_as_resolved": "37%"}, "dielectric constant κ": {"bar": "missed, with an error in a change of 23%, against a bar of 15% and 40% for predicting no change", "least_change_taken_as_resolved": "27%"}, "mean bond length": {"bar": "missed, with an error in a change of 2.7% among films, against a bar of 2% and 22% for predicting no change", "least_change_taken_as_resolved": "4%"}, "mean coordination number": {"bar": "missed, with an error in a change of 13% (15% among films), against a bar of 10% and 69% for predicting no change", "least_change_taken_as_resolved": "17%"}}, "failed": {"refractive index": "an error in a change of 76%, against a bar of 3.5% and 18% for predicting no change"}}, "atoms_in_the_cell": {"C": 11, "H": 24, "N": 32, "Si": 50}, "density_g_per_cm3": 2.401, "youngs_modulus_gpa": 131.075, "mean_coordination": 3.656, "mean_bond_length_angstrom": 1.903, "formation_energy_ev_per_atom": -0.445, "pressure_gpa": 1.466, "bulk_modulus_gpa": 84.741, "shear_modulus_gpa": 52.759, "failures": [], "structure_from_the_learned_potential": {"cubic_cell_side_angstrom": 11.158, "positions_angstrom": {"C": [[6.902, 8.164, 8.887], [9.024, 2.073, 5.205], [10.778, 4.145, 1.084], [6.575, 10.32, 0.021], [1.295, 0.027, 9.537], [8.07, 5.993, 5.939], [8.421, 8.289, 8.74], [8.894, 0.852, 4.312], [1.122, 10.214, 8.335], [10.669, 6.799, 4.614], [1.749, 5.407, 10.364]], "H": [[10.898, 4.977, 1.789], [7.441, 4.442, 8.039], [8.699, 9.312, 8.481], [3.507, 3.791, 4.361], [6.275, 10.962, 8.607], [0.123, 6.537, 3.74], [2.168, 5.846, 3.947], [2.812, 9.376, 2.608], [8.743, 5.642, 6.725], [8.806, 7.671, 7.927], [6.367, 8.749, 8.139], [7.571, 10.756, 11.089], [8.111, 2.695, 5.179], [5.645, 6.421, 6.649], [6.594, 7.121, 8.753], [7.253, 5.271, 5.873], [6.279, 10.418, 1.066], [1.709, 8.027, 4.151], [9.662, 0.392, 9.842], [7.697, 9.496, 2.463], [0.589, 7.041, 1.23], [7.683, 6.957, 6.268], [10.926, 9.253, 3.338], [5.897, 10.935, 10.592]], "N": [[3.87, 6.685, 8.86], [0.221, 6.462, 5.873], [4.236, 3.987, 8.551], [10.016, 6.234, 10.386], [10.552, 9.114, 10.495], [0.622, 2.781, 10.101], [2.082, 8.2, 10.516], [2.447, 8.024, 6.976], [4.914, 7.917, 11.028], [10.551, 2.123, 7.789], [9.205, 4.466, 3.759], [8.218, 5.016, 1.147], [8.777, 9.113, 4.832], [5.925, 6.431, 1.903], [8.195, 7.047, 3.136], [4.82, 6.883, 6.283], [9.542, 10.984, 6.836], [9.065, 3.574, 9.863], [6.099, 8.84, 4.377], [0.367, 3.622, 5.631], [2.026, 2.5, 7.724], [4.635, 5.011, 11.043], [2.424, 5.199, 6.913], [7.88, 7.703, 0.297], [6.885, 10.993, 6.129], [0.795, 0.786, 5.843], [7.85, 1.817, 7.933], [0.316, 7.426, 8.456], [0.14, 9.118, 5.988], [3.108, 6.635, 1.562], [11.049, 4.745, 8.146], [3.746, 9.657, 9.118]], "Si": [[0.731, 8.72, 9.485], [3.905, 2.66, 5.27], [4.997, 7.458, 4.651], [3.405, 6.643, 7.205], [5.711, 10.476, 4.965], [10.559, 3.3, 8.996], [9.213, 1.503, 6.999], [9.265, 7.835, 10.347], [7.598, 3.247, 8.91], [2.309, 0.984, 4.94], [3.946, 1.679, 10.471], [5.227, 1.376, 3.737], [6.462, 0.821, 7.557], [7.599, 6.567, 1.567], [8.506, 10.667, 5.493], [8.987, 6.061, 4.337], [0.697, 5.004, 6.596], [2.586, 3.33, 1.883], [4.611, 3.472, 0.777], [6.516, 8.544, 10.665], [5.3, 2.611, 8.895], [10.429, 8.658, 4.585], [3.701, 8.099, 9.829], [3.042, 8.647, 4.115], [10.782, 10.894, 10.559], [10.745, 2.603, 2.218], [3.038, 1.23, 2.765], [1.812, 6.842, 0.438], [7.651, 8.613, 3.641], [0.752, 7.768, 6.823], [2.791, 9.623, 7.65], [2.229, 10.627, 1.555], [1.173, 3.886, 0.137], [6.114, 3.28, 2.652], [3.61, 5.183, 9.669], [11.09, 0.333, 1.606], [5.372, 5.533, 3.336], [1.851, 1.849, 9.351], [8.936, 0.808, 2.528], [10.284, 3.25, 4.431], [0.226, 5.952, 9.308], [3.53, 10.369, 5.612], [2.967, 10.713, 10.416], [8.38, 3.749, 2.382], [3.06, 5.405, 2.845], [0.692, 2.258, 6.683], [4.672, 6.506, 0.801], [3.211, 3.662, 7.237], [9.419, 4.763, 11.125], [0.071, 10.617, 6.778]]}}, "structure_relaxed_by_dft": {"cubic_cell_side_angstrom": 11.158, "positions_angstrom": {"C": [[6.857, 8.144, 8.877], [9.006, 2.053, 5.228], [10.76, 4.211, 1.072], [6.557, 10.336, 0.0], [1.236, 0.051, 9.497], [8.103, 6.084, 5.97], [8.362, 8.385, 8.75], [8.929, 0.813, 4.357], [1.119, 10.209, 8.303], [10.709, 6.797, 4.579], [1.73, 5.416, 10.373]], "H": [[10.888, 5.036, 1.786], [7.494, 4.345, 7.906], [8.557, 9.455, 8.618], [3.505, 3.73, 4.305], [6.143, 10.913, 8.586], [0.164, 6.516, 3.705], [2.155, 5.839, 3.991], [3.969, 9.057, 2.756], [8.792, 5.763, 6.762], [8.814, 7.899, 7.881], [6.271, 8.672, 8.117], [7.541, 10.773, 10.953], [8.056, 2.619, 5.202], [5.674, 6.363, 6.841], [6.623, 7.073, 8.78], [7.288, 5.356, 5.929], [6.365, 10.423, 1.076], [1.913, 8.079, 3.808], [9.568, 0.385, 9.745], [7.627, 9.504, 2.484], [0.54, 7.019, 1.244], [7.709, 7.062, 6.259], [10.969, 9.27, 3.28], [5.808, 10.934, 10.636]], "N": [[3.83, 6.695, 8.901], [0.242, 6.465, 5.85], [4.234, 4.006, 8.545], [9.994, 6.268, 10.359], [10.524, 9.141, 10.452], [0.601, 2.796, 10.113], [2.041, 8.196, 10.524], [2.469, 8.025, 6.984], [4.88, 7.928, 11.054], [10.55, 2.14, 7.781], [9.144, 4.483, 3.788], [8.172, 5.041, 1.142], [8.821, 9.106, 4.818], [5.905, 6.455, 1.943], [8.213, 7.067, 3.124], [4.876, 6.796, 6.388], [9.568, 10.951, 6.866], [9.042, 3.607, 9.859], [6.154, 8.791, 4.499], [0.349, 3.622, 5.612], [2.028, 2.511, 7.717], [4.623, 5.019, 11.061], [2.419, 5.199, 6.922], [7.848, 7.719, 0.277], [6.904, 11.001, 6.147], [0.771, 0.785, 5.823], [7.887, 1.723, 8.03], [0.308, 7.438, 8.428], [0.195, 9.121, 5.937], [3.083, 6.618, 1.577], [11.037, 4.754, 8.136], [3.69, 9.695, 9.17]], "Si": [[0.726, 8.733, 9.467], [3.852, 2.61, 5.256], [5.078, 7.384, 4.784], [3.404, 6.637, 7.239], [5.715, 10.46, 4.993], [10.546, 3.317, 8.99], [9.216, 1.466, 7.038], [9.242, 7.87, 10.323], [7.598, 3.224, 8.887], [2.28, 0.936, 4.91], [3.949, 1.675, 10.468], [5.134, 1.316, 3.69], [6.471, 0.805, 7.599], [7.573, 6.604, 1.568], [8.521, 10.617, 5.55], [8.997, 6.097, 4.346], [0.693, 5.004, 6.587], [2.574, 3.329, 1.913], [4.582, 3.467, 0.777], [6.469, 8.552, 10.657], [5.283, 2.619, 8.879], [10.479, 8.662, 4.535], [3.667, 8.122, 9.854], [3.276, 8.608, 3.989], [10.711, 10.925, 10.464], [10.584, 2.674, 2.165], [2.891, 1.141, 2.689], [1.782, 6.853, 0.462], [7.653, 8.611, 3.662], [0.78, 7.771, 6.8], [2.807, 9.631, 7.651], [2.062, 10.42, 1.628], [1.168, 3.904, 0.154], [6.055, 3.252, 2.655], [3.579, 5.188, 9.69], [0.018, 0.491, 1.44], [5.368, 5.523, 3.353], [1.822, 1.857, 9.338], [9.108, 0.697, 2.609], [10.236, 3.259, 4.435], [0.218, 5.972, 9.291], [3.53, 10.317, 5.575], [2.855, 10.737, 10.489], [8.307, 3.802, 2.4], [3.034, 5.399, 2.878], [0.692, 2.261, 6.669], [4.652, 6.516, 0.829], [3.219, 3.676, 7.218], [9.387, 4.808, 11.118], [0.097, 10.6, 6.764]]}}, "run_times": ["melt and quenches on learned NEPs in LAMMPS, and an anneal on PET-MAD-S 1.6, 6 runs (116 to 118 atoms): 4,408 to 4,703 s each on 4 vCPUs (AMD EPYC).", "r²SCAN+rVV10 relaxation in VASP, 6 runs (116 to 118 atoms): 331 to 1,464 s each on 16 vCPUs (AMD EPYC, Intel Xeon).", "r²SCAN response to a field in VASP, 3 runs (116 to 117 atoms): 1,070 to 1,797 s each on 16 vCPUs (AMD EPYC, Intel Xeon).", "r²SCAN response to a field in VASP (again, by damped steps, as the Born charges had missed their sum rule) (116 atoms): 3,234 s on 16 vCPUs (Intel Xeon).", "r²SCAN+rVV10 force constants in VASP, 3 runs (116 to 117 atoms): 461 to 767 s each on 16 vCPUs (AMD EPYC).", "r²SCAN+rVV10 elastic constants in VASP, 6 runs (116 to 118 atoms): 694 to 1,397 s each on 16 vCPUs (AMD EPYC, Intel Xeon).", "HSE06 levels in VASP, 4 runs (116 to 118 atoms): 121 to 399 s each on 16 vCPUs (AMD EPYC).", "r²SCAN optical spectrum in VASP, 4 runs (116 to 118 atoms): 350 to 727 s each on 16 vCPUs (AMD EPYC, Intel Xeon).", "r²SCAN response to a field in VASP, with no result: 65 s on 16 vCPUs (Intel Xeon)."]}